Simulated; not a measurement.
{"material": "amorphous Zr₇₁W₂₉ oxide", "family": "optical oxide films and glasses", "design": {"base": "Zr", "second": "W", "second_percent": 29, "third": null, "third_percent": 0, "fourth": null, "fourth_percent": 0}, "nominal_atomic_percent": {"O": 69.6, "W": 8.81, "Zr": 21.58}, "method": "One cell of this glass, which learned potentials quenched from the melt and DFT then relaxed. One cell's values scatter about the glass's. Springs kept the hot anions from pairing. So fast a quench leaves more disorder than a real glass has, and the composition may really crystallise or unmix. VASP then calculated the cells in r²SCAN+rVV10 at one k-point, without spin. A cell counts as relaxed if no force is over 0.15 eV/Å. A learned potential proposes how the ions follow a strain or a field, and directions in which it slides are pinned. That can leave one cell's modulus a fifth too high. The moduli are Voigt's averages, an upper bound. Neighbours are counted within 1.32 times the cation's usual distance to its three nearest anions, and their means are over the cations. The mean bond length averages each kind of bond's median. The formation energy is from the elements' crystals and molecules, whose runs had their own cutoff and k-meshes, with no correction. The electrons' responses are plain r²SCAN's. The spectrum is of independent electrons on a finer mesh, with the empty bands raised by HSE06's shift. Tauc's line is fitted where α is 30,000 to 200,000 per cm, and no gap is given where it ends well below the cells' lowest transitions. The index is at 633 nm, from ε∞ in a finite field, with that spectrum's dispersion.", "check_against_measurements": {"summary": "Against measurements on dense films and bulk glasses of oxides and oxynitrides, this method's mean error, and its root-mean-square error in a change, were: density 1% low and 5% (45 cases); Young's modulus 18% low and 21% (29 cases); index 1% high and 3% (34 cases); dielectric constant κ 3% low and 37% (76 cases); Tauc gap 13% low and 23% (31 cases, and 1 with no value). Over amorphous materials of all sorts, they were 1% high and 2% for 50 bond lengths, and 1% high and 13% for 53 coordination numbers. No formation energy or thermal conductivity was compared.", "properties": {"density": {"bar": "met", "least_change_taken_as_resolved": "12%"}, "Young's modulus": {"bar": "missed, with an error in a change of 21% (23% among films), against a bar of 11% and 64% for predicting no change", "least_change_taken_as_resolved": "26%"}, "refractive index": {"bar": "missed, with an error in a change of 4.1% among films, against a bar of 3.5% and 19% for predicting no change", "least_change_taken_as_resolved": "7%"}, "dielectric constant κ": {"bar": "missed, with an error in a change of 37% (45% among films), against a bar of 15% and 90% for predicting no change", "least_change_taken_as_resolved": "57%"}, "Tauc gap": {"bar": "missed, with an error in a change of 23%, against a bar of 9% and 39% for predicting no change", "least_change_taken_as_resolved": "26%"}, "mean bond length": {"bar": "missed, with an error in a change of 2.7% among films, against a bar of 2% and 22% for predicting no change", "least_change_taken_as_resolved": "4%"}, "mean coordination number": {"bar": "missed, with an error in a change of 13% (15% among films), against a bar of 10% and 69% for predicting no change", "least_change_taken_as_resolved": "17%"}}}, "known_limit": "In the comparison with measurements, five of nine films with much La or Zr had a calculated κ of 1.6 to 1.8 times the measured one, though two of LaLuO₃ had a third too little. So a rise in κ that comes from adding either may not be real.", "atoms_in_the_cell": {"O": 71, "W": 9, "Zr": 22}, "density_g_per_cm3": 5.722, "youngs_modulus_gpa": 75.158, "mean_coordination": 6.097, "mean_bond_length_angstrom": 2.064, "formation_energy_ev_per_atom": -3.128, "static_dielectric_constant": 18.017, "refractive_index": 2.094, "tauc_gap_ev": 4.203, "bulk_modulus_gpa": 58.401, "shear_modulus_gpa": 29.233, "electronic_dielectric_constant": 4.198, "hse06_gap_between_levels_at_gamma_ev": 4.0, "failures": [], "structure_from_the_learned_potential": {"cubic_cell_side_angstrom": 11.43, "positions_angstrom": {"O": [[7.93, 10.964, 8.691], [8.539, 2.108, 4.388], [7.11, 2.45, 2.231], [11.072, 9.778, 6.179], [11.128, 0.876, 9.606], [3.89, 8.894, 0.169], [5.655, 4.609, 3.28], [7.069, 0.804, 11.11], [4.55, 7.324, 6.334], [2.374, 10.759, 9.262], [4.261, 11.154, 4.48], [3.694, 5.507, 8.193], [2.395, 7.875, 8.476], [8.269, 4.633, 3.301], [3.924, 8.637, 3.383], [4.415, 6.608, 10.617], [2.156, 2.382, 9.587], [1.728, 3.035, 1.015], [2.308, 8.405, 5.999], [4.149, 1.175, 11.376], [10.164, 3.453, 6.702], [9.954, 1.858, 0.663], [9.541, 7.372, 1.548], [11.222, 1.184, 3.753], [8.512, 7.398, 4.206], [2.879, 10.763, 2.005], [11.215, 3.443, 9.252], [8.388, 8.67, 6.766], [6.723, 1.588, 6.984], [9.184, 0.083, 2.441], [6.511, 4.584, 8.306], [3.875, 1.642, 6.632], [9.2, 8.671, 9.107], [9.908, 0.738, 7.052], [5.57, 2.427, 4.647], [1.592, 0.724, 7.201], [7.141, 3.604, 11.009], [5.607, 10.639, 1.875], [11.218, 4.439, 0.177], [6.214, 9.142, 5.012], [7.283, 3.863, 5.737], [1.131, 0.658, 0.35], [0.069, 9.46, 2.848], [1.602, 10.866, 5.041], [1.182, 3.425, 6.719], [4.501, 3.936, 11.316], [1.379, 8.991, 11.425], [4.545, 2.825, 8.681], [7.265, 6.988, 10.849], [10.633, 5.533, 5.022], [1.733, 5.873, 6.21], [8.543, 2.74, 8.675], [2.628, 1.903, 4.156], [11.09, 5.867, 7.822], [2.41, 4.745, 3.275], [10.984, 7.263, 10.804], [5.251, 0.131, 9.114], [5.776, 7.997, 1.453], [0.179, 6.544, 2.803], [8.919, 10.27, 4.634], [5.816, 9.129, 9.859], [10.32, 9.908, 0.115], [4.173, 4.343, 5.786], [4.329, 2.447, 2.193], [10.745, 4.028, 2.725], [1.824, 5.539, 9.965], [1.777, 6.642, 0.95], [7.736, 9.817, 11.288], [9.039, 5.409, 9.675], [3.561, 10.498, 6.821], [0.064, 9.778, 8.658]], "W": [[3.004, 0.621, 5.347], [6.681, 10.868, 9.907], [3.014, 6.758, 7.114], [7.964, 8.846, 5.072], [7.793, 4.128, 9.441], [5.688, 7.77, 11.129], [0.016, 4.822, 6.438], [4.239, 9.596, 1.872], [6.926, 3.429, 3.812]], "Zr": [[3.386, 4.069, 9.76], [5.628, 2.45, 0.624], [9.732, 10.043, 7.735], [11.157, 5.446, 9.909], [3.896, 3.71, 3.952], [1.554, 9.921, 7.224], [2.427, 7.424, 10.687], [9.827, 2.166, 2.813], [9.002, 11.419, 0.598], [1.06, 4.853, 1.9], [3.37, 1.017, 8.603], [9.702, 5.988, 3.153], [4.119, 9.138, 5.364], [5.476, 3.199, 6.793], [0.11, 8.045, 1.427], [11.421, 1.975, 7.833], [0.734, 10.643, 10.449], [0.229, 2.44, 11.029], [8.448, 2.163, 6.433], [11.026, 10.688, 4.239], [9.076, 8.155, 10.921], [2.835, 1.329, 1.387]]}}, "structure_relaxed_by_dft": {"cubic_cell_side_angstrom": 11.166, "positions_angstrom": {"O": [[7.848, 0.072, 8.191], [8.355, 1.882, 4.461], [6.985, 1.976, 2.133], [10.916, 9.494, 6.145], [10.701, 1.045, 9.449], [4.041, 8.987, 0.154], [5.894, 4.433, 3.128], [6.905, 0.568, 10.774], [4.321, 6.998, 6.491], [2.087, 10.471, 9.199], [4.315, 10.89, 4.64], [2.976, 5.066, 8.023], [2.06, 7.608, 8.385], [8.577, 3.926, 2.868], [4.078, 8.517, 3.434], [4.22, 6.655, 10.247], [2.029, 2.162, 8.897], [1.896, 3.174, 0.23], [2.176, 8.162, 5.946], [3.951, 1.284, 10.845], [9.993, 3.421, 6.63], [9.362, 1.468, 0.76], [9.052, 7.261, 1.347], [11.051, 1.254, 4.034], [8.133, 7.153, 3.99], [3.392, 10.735, 1.941], [11.11, 3.525, 9.082], [8.57, 7.852, 6.764], [6.414, 1.628, 6.81], [9.171, 11.051, 2.835], [6.133, 4.877, 8.218], [3.706, 1.683, 6.489], [8.277, 9.031, 8.992], [9.876, 0.756, 6.822], [5.407, 2.218, 4.393], [1.553, 0.541, 6.871], [7.184, 3.747, 10.812], [6.156, 10.293, 2.169], [10.523, 4.597, 0.096], [6.091, 8.684, 5.591], [7.144, 3.766, 5.567], [0.89, 0.805, 0.574], [11.064, 9.064, 3.074], [1.706, 10.505, 4.676], [1.234, 3.261, 6.214], [4.591, 4.009, 10.988], [1.316, 9.157, 0.298], [4.524, 2.701, 8.628], [6.982, 6.526, 10.51], [10.274, 5.205, 4.617], [1.741, 5.682, 5.572], [8.229, 3.244, 8.405], [2.677, 1.882, 3.84], [0.003, 5.807, 7.423], [2.503, 4.662, 2.767], [10.832, 7.35, 10.467], [5.288, 11.095, 8.811], [5.624, 7.724, 1.445], [11.07, 6.126, 2.399], [8.587, 9.967, 5.161], [5.747, 8.717, 9.226], [9.76, 9.693, 0.267], [4.136, 4.318, 5.513], [4.32, 2.471, 1.934], [0.032, 3.123, 1.956], [1.775, 5.524, 10.322], [1.861, 6.953, 1.191], [7.167, 9.251, 11.14], [8.928, 5.88, 9.248], [3.487, 10.167, 6.957], [10.927, 9.525, 8.636]], "W": [[2.877, 0.66, 5.147], [6.791, 10.414, 9.434], [2.682, 6.464, 6.931], [7.803, 8.356, 5.277], [7.525, 4.607, 9.282], [5.588, 7.682, 10.758], [0.076, 4.657, 6.018], [4.626, 9.411, 1.969], [6.878, 3.014, 3.758]], "Zr": [[3.11, 3.784, 9.734], [5.624, 2.421, 0.399], [9.393, 9.946, 7.465], [11.017, 5.488, 9.513], [3.949, 3.742, 3.651], [1.454, 9.565, 7.321], [2.369, 7.651, 10.569], [9.728, 2.037, 2.786], [8.211, 10.894, 1.161], [1.228, 4.912, 1.326], [3.416, 0.785, 8.403], [9.203, 5.783, 2.844], [4.015, 8.918, 5.471], [5.251, 3.237, 6.777], [11.166, 8.016, 1.467], [0.248, 1.993, 7.68], [0.338, 10.558, 10.378], [10.947, 2.519, 11.001], [8.251, 2.088, 6.514], [10.693, 10.518, 4.342], [8.809, 7.787, 10.542], [2.734, 1.409, 1.243]]}}, "run_times": ["melt and quench on the learned potential PET-MAD-S 1.6 (with VASP's single points, to correct its pressure), 6 runs (102 atoms): 6,960 to 7,863 s each on 4 vCPUs (AMD EPYC).", "r²SCAN+rVV10 relaxation in VASP, 6 runs (102 atoms): 382 to 1,984 s each on 16 vCPUs (AMD EPYC, Intel Xeon).", "r²SCAN response to a field in VASP, 4 runs (102 atoms): 2,537 to 3,721 s each on 16 vCPUs (AMD EPYC).", "r²SCAN+rVV10 force constants in VASP, 4 runs (102 atoms): 648 to 1,312 s each on 16 vCPUs (AMD EPYC).", "r²SCAN+rVV10 elastic constants in VASP, 6 runs (102 atoms): 834 to 1,888 s each on 16 vCPUs (AMD EPYC, Intel Xeon).", "HSE06 levels in VASP, 4 runs (102 atoms): 299 to 395 s each on 16 vCPUs (AMD EPYC, Intel Xeon).", "r²SCAN optical spectrum in VASP, 4 runs (102 atoms): 798 to 1,631 s each on 16 vCPUs (AMD EPYC, Intel Xeon)."]}